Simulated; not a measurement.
{"formula": "K2Ag2PbF6", "space_group": "C2/m", "property": "effective masses", "method": {"name": "r²SCAN without spin–orbit coupling or phonons, as the bare bands' conductivity masses, averaged over each edge's carriers at 300 K", "program": "The DFT code and BoltzTraP2 26.3.1", "known_error": "In our tests against HSE06 with spin–orbit coupling, r²SCAN's mean masses were 8% off for the electrons of 12 semiconductors and 13% off for the holes of nine, which were mostly too light."}, "notes": ["A carrier's mass is the harmonic mean over directions.", "The distance to the next band is the least at one k-point, among the states within 0.1 eV of the edge.", "Spin–orbit coupling on its heavy atoms can change the masses markedly.", "Coordinates of k are in the reciprocal axes of the conventional cell.", "The remaining notes are on the crystal's structure and ground state.", "r²SCAN puts Cu's and Ag's filled d levels too high, so such a compound's gap is typically 1 to 2 eV too narrow, and can close.", "With spin–orbit coupling a gap in r²SCAN is usually too narrow, so it needn't be nearer the real one than the gap without."], "structure": {"cell": {"a": 11.871, "b": 6.208, "c": 6.118, "beta": 115.42}, "sites": [["K", "4i", 0.2347, 0, 0.6564], ["Ag", "4i", 0.4189, 0, 0.2571], ["Pb", "2a", 0, 0, 0], ["F", "4i", 0.2171, 0, 0.068], ["F", "8j", 0.0787, 0.2607, 0.3315]], "relaxed_in": "r²SCAN", "starting_structure": "a calculated one from the Alexandria database"}, "values": {"electron_mass_mₑ": 1.0, "electron_masses_by_direction_mₑ": {"at 4° from a": 0.87, "along b": 1.1, "at 4° from the normal to the ab plane": 1.2}, "electron_density_of_states_mass_mₑ": 1.6, "effective_density_of_conduction_states_at_300_K_per_cm3": 5.1e+19, "conduction_bottom_at": "zone-boundary point k = (0.5, 0.5, 0)", "distance_to_the_next_conduction_band_eV": 1.67, "hole_mass_mₑ": 2.9, "hole_masses_by_direction_mₑ": {"at 11° from the normal to the ab plane": 1.3, "at 11° from a": 6.0, "along b": 8.8}, "hole_density_of_states_mass_mₑ": 5.7, "effective_density_of_valence_states_at_300_K_per_cm3": 3.4e+20, "valence_top_at": "zone-boundary point k = (0, 0, 0.5)", "distance_to_the_next_valence_band_eV": 0.23}, "ground_state": {"method": "r²SCAN", "program": "dft", "energy_above_hull_meV_per_atom": 86, "magnetic_order": "none"}, "run_times": {"this_property": ["r²SCAN single point with band energies (11 atoms, 48 k-points, bands at 80 k-points): 35 s on 4 vCPUs (Intel Xeon).", "r²SCAN single point with band energies, 4 runs (11 atoms, 48 k-points): from 5 s (bands at 261 k-points) to 14 s (bands at 320 k-points) on 16 vCPUs, summing to 44 s.", "BoltzTraP2, band interpolation and Boltzmann transport (11 atoms, 4 bands, 596 irreducible k-points): 6 s on 4 vCPUs (AMD EPYC).", "Together these used 14 vCPU-minutes."]}}